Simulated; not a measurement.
{"material": "A free film of polar orthorhombic (Pca2₁) ZrO2 with (011) faces, 8 layers of cations thick, at -1.5% biaxial strain, with 1 × (OH⁻ added on the polarisation's positive face and H⁺ added on its negative one) in the cell", "series": ["A free film of polar orthorhombic (Pca2₁) ZrO2 with (011) faces, 8 layers of cations thick, with 1 × (OH⁻ added on the polarisation's positive face and H⁺ added on its negative one) in the cell. What changes is the strain.", "A free film of polar orthorhombic (Pca2₁) ZrO2 with (011) faces, 8 layers of cations thick, at -1.5% biaxial strain. What changes is what cancels the polarisation's bound charge.", "A free film of a compound in the phase polar orthorhombic (Pca2₁) with (011) faces, 8 layers of cations thick, at -1.5% biaxial strain, with 1 × (OH⁻ added on the polarisation's positive face and H⁺ added on its negative one) in the cell. What changes is the compound."], "method": "Plane-wave PAW DFT in VASP 6.6.1, with static nuclei and a 600 eV cutoff, on a neutral periodic film of Zr16O33H2 with 14 Å of vacuum and a dipole correction. It was cut from the crystal's r²SCAN+rVV10 structure (indexed on a cell of 5.273, 5.062 and 5.085 Å at 90.0°, 90.0° and 90.0°), with a face of 5.194 × 7.067 Å at 90.0°. Energies are on a 2×1 k-mesh that is shifted off Γ. Levels are on a 2×2 one with Γ, which can miss a band's edge, and so are HSE06's energies, as differences from r²SCAN+rVV10's. One-shot HSE06 is HSE06's energy and levels on r²SCAN+rVV10's orbitals, without self-consistency. There is no vibrational energy, substrate or electrode. The learned potential PET-MAD, with an electrostatic term of ours, relaxed 792 arrangements of a face on 1 cut of the crystal, with the inside held, and then 38 whole films. It also relaxed 6 starts made from the forms that like films take at another thickness or strain, in a smaller cell or in a like compound. With steps from PET-MAD, r²SCAN+rVV10 relaxed 3 structures, and this is the lowest that keeps the phase. The others ended +0.01 and +0.16 eV from it. No larger cell was searched, and no other phase unless this film or a like one fell into it. Every atom was free, with no symmetry. The other functionals' values are single points on that structure and on its crystal's. By our own marks, a film keeps its phase if at most a twentieth of its middle layers' bonds break, as few are new, and as vectors they lie within 0.35 Å of the crystal's on average. A bond that moves by over 1.2 Å counts as broken.", "known_errors": ["We have no measured energy for this sort of ending.", "The crystals' ionisation energies in HSE06, one-shot or self-consistent, against 9 from photoemission on oxides and GaN: 7% off on average (our mark is 10%), and 3 are too large in size; the changes between them are 71% off (mark 50%), and 24 of 27 go the right way. This missed our marks.", "A search with twice the effort, from another seed, found a lower form, by over 0.02 J/m², in 3 of 34 films with an ending or moved ions that keep their phase. The largest gain was 0.09 J/m², or 8% of their mean surface energy.", "The records give the forms so found, but a film with no such start may have missed as much.", "With hydrogen on the faces, the levels depend on which of several nearly tied arrangements is lowest. In 33 of our first 94 watered films with several forms, those within 0.1 eV of each other differed by over 0.5 eV in the vacuum's step, and by up to 1.9 eV, or 30% of an ionisation energy.", "In PBEsol, Quantum ESPRESSO's energies for each area differ from VASP's by 1.1% on average, in 82 of our bare films.", "On average over the 319 of our bare ZrO2 films that had both, one-shot HSE06 differs from self-consistent HSE06 by 0.2% in the energy for each area, +0.05 eV (+0.6%) in the ionisation energy and +0.12 eV (+2.4%) in the gap."], "doubts": ["Some of these results are doubtful; see the notes after them."], "thickness_at_the_crystal's_density_nm": 1.45, "r²SCAN+rVV10_phase": "Of the 81 bonds that its middle has as cut, it has broken 0, and it has made 1 new. As vectors they lie 0.11 Å from the crystal's. The coordination there is 6.7. So it keeps its phase.", "energies": {"about": "The film's energy over that of its crystal under the same strain and the gases, for the area of its two faces, so it's their mean. The cell takes up 1 H2O, as free molecules at 0 K.", "surface_energy_J_per_m2": {"r²SCAN+rVV10": 1.325, "r²SCAN": 1.108, "PBEsol": 1.029, "LDA": 1.193, "one-shot HSE06": 1.027, "HSE06": 1.024, "spread_as_percent_of_the_main_value": 23}, "the_compound's_usual_phase": "monoclinic (P2₁/c)", "the_film's_energy_over_that_phase's_crystal_and_the_gases_meV_per_cation": {"r²SCAN+rVV10": 432.0, "r²SCAN": 390.1, "PBEsol": 357.6, "LDA": 376.0, "one-shot HSE06": 371.1, "HSE06": 370.8}, "its_own_crystal's_part_of_that_meV_per_cation": {"r²SCAN+rVV10": 52.6, "r²SCAN": 72.9, "PBEsol": 63.0, "LDA": 34.3, "one-shot HSE06": 76.9, "HSE06": 77.4}, "energy_of_the_change_from_the_bare_film_eV": {"for": "each pair of charges", "r²SCAN+rVV10": -3.549, "r²SCAN": -3.376, "PBEsol": -3.269, "LDA": -3.701, "one-shot HSE06": -3.166, "HSE06": -3.169, "methods_agree_on_the_sign": "yes"}}, "r²SCAN+rVV10_stress": {"about": "The film's stress beyond its crystal's, as the mean of its two faces. It's positive where a face would shrink, and x is along the cell's first axis.", "surface_stress_N_per_m": {"xx": -0.06, "yy": 3.97, "xy": 0.07}, "the_crystal's_own_GPa": {"xx": -6.21, "yy": -5.15, "xy": 0.01}}, "r²SCAN+rVV10_polarisation": {"the_crystal's_bound_charge_by_formal_charges": "0.98 e on each face of the cell (43 μC/cm²), positive on the bottom", "opposite_charge_of_the_moved_ions_e": 1, "cations'_mean_shift_against_the_anions_along_x_y_and_the_normal_A": {"in_the_crystal": [0.0, 0.2, -0.222], "in_the_film's_middle": [0.007, 0.22, -0.223]}, "about_that_shift": "The film's is the crystal's, plus the mean change in each middle cation's offset from the centre of the 8 anions that are its nearest in the unstrained crystal.", "that_shift_in_the_middle_along_the_crystal's_as_percent_of_it": 105}, "levels_eV": {"the_top's_vacuum_over_the_bottom's": {"r²SCAN+rVV10": -0.88, "r²SCAN": -0.89, "PBEsol": -0.75, "LDA": -0.71, "HSE06": -1.05}, "about_the_edges": "Against the vacuum beside each face. The film's own edges are its last filled and first empty levels, wherever in the film they lie. The crystal's edges are those of the bulk, placed by the mean potential at the middle layers' cations, so they leave out surface states and confinement.", "the_film's_own_edges": {"r²SCAN+rVV10": {"top": {"ionisation_energy": 5.99, "electron_affinity": 2.01}, "bottom": {"ionisation_energy": 6.87, "electron_affinity": 2.89}, "gap": 3.98}, "one-shot HSE06": {"top": {"ionisation_energy": 6.74, "electron_affinity": 1.57}, "bottom": {"ionisation_energy": 7.62, "electron_affinity": 2.45}, "gap": 5.17}, "HSE06": {"top": {"ionisation_energy": 6.59, "electron_affinity": 1.61}, "bottom": {"ionisation_energy": 7.64, "electron_affinity": 2.66}, "gap": 4.97}}, "the_crystal's_edges": {"r²SCAN+rVV10": {"top": {"ionisation_energy": 6.29, "electron_affinity": 1.86}, "bottom": {"ionisation_energy": 7.18, "electron_affinity": 2.74}, "gap": 4.43}, "one-shot HSE06": {"top": {"ionisation_energy": 7.04, "electron_affinity": 1.39}, "bottom": {"ionisation_energy": 7.92, "electron_affinity": 2.27}, "gap": 5.65}, "HSE06": {"top": {"ionisation_energy": 6.96, "electron_affinity": 1.4}, "bottom": {"ionisation_energy": 8.01, "electron_affinity": 2.45}, "gap": 5.55}}, "change_in_the_crystal's_ionisation_energy_from_the_bare_film_as_the_faces'_mean": {"r²SCAN+rVV10": 0.2, "one-shot HSE06": 0.2, "HSE06": 0.23, "methods_agree_on_the_sign": "yes"}}, "r²SCAN+rVV10_structure": {"about": "Coordinations are Hoppe's effective ones, with their weighted bond lengths. An anion's charge is Bader's, with its hydrogens'. A face's anions are those down to 1.2 Å under its outer layer of cations.", "space_group_within_0.05_A": "P1", "its_cut_leaves_two_like_faces": false, "the_crystal": {"coordination": 6.8, "bond_A": 2.138, "bader_charge_e": 2.68, "anions": ["4 O on 3 cations at 2.11 Å, -1.33 e", "4 O on 4 cations at 2.18 Å, -1.35 e"]}, "layers_of_cations_from_the_top": {"coordination": [5.3, 6.8, 6.7, 6.7, 6.7, 6.8, 6.5, 5.6], "bond_A": [2.09, 2.145, 2.138, 2.138, 2.139, 2.142, 2.128, 2.085], "bader_charge_e": [2.62, 2.69, 2.68, 2.68, 2.67, 2.67, 2.65, 2.63]}, "spacings_between_them_A": [1.668, 1.893, 1.784, 1.859, 1.766, 2.005, 1.424], "their_changes_from_the_crystal's_percent": [-8.3, 4.1, -1.9, 2.2, -2.9, 10.3, -21.7], "each_face's_anions_and_any_foreign_ones_inside": {"top": ["1 O on 2 cations at 2.06 Å, -1.31 e", "3 O on 3 cations at 2.12 Å, -1.31 e", "1 OH on 2 cations at 2.21 Å, -0.72 e"], "bottom": ["1 O on 2 cations at 1.98 Å, -1.26 e", "3 O on 3 cations at 2.10 Å, -1.30 e", "1 OH on 1 cation at 1.94 Å, -0.64 e"]}, "cell_A": [[5.194, 0.0, 0.0], [0.0, 7.067, 0.0], [0.0, 0.0, 30.0]], "fractional_positions": {"O": "0.3936 0.9815 0.7670; 0.2746 0.5077 0.7499; 0.8773 0.9012 0.7467; 0.7466 0.4664 0.7411; 0.1360 0.2201 0.7040; 0.2345 0.7620 0.6885; 0.6347 0.1536 0.6859; 0.7301 0.7266 0.6788; 0.3620 0.4730 0.6456; 0.8660 0.4080 0.6283; 0.2648 0.0127 0.6272; 0.7640 0.9722 0.6168; 0.1290 0.7241 0.5848; 0.2352 0.2651 0.5663; 0.6276 0.6526 0.5659; 0.7359 0.2254 0.5572; 0.3744 0.9717 0.5257; 0.2659 0.5197 0.5058; 0.8787 0.8992 0.5049; 0.7606 0.4761 0.4967; 0.1289 0.2246 0.4654; 0.6149 0.1343 0.4462; 0.2449 0.7711 0.4435; 0.7425 0.7243 0.4337; 0.8546 0.3769 0.3946; 0.3125 0.4797 0.3918; 0.2500 0.0280 0.3817; 0.7548 0.9790 0.3708; 0.6779 0.6235 0.3336; 0.1760 0.7448 0.3305; 0.2612 0.2618 0.3171; 0.7706 0.2506 0.3153; 0.9886 0.9540 0.2551", "H": "0.0260 0.9221 0.7659; 0.0448 0.8656 0.2330", "Zr": "0.4637 0.2432 0.7409; 0.5192 0.7301 0.7387; 0.0177 0.5002 0.6905; 0.9691 0.9830 0.6779; 0.4681 0.7465 0.6232; 0.5297 0.2405 0.6189; 0.0291 0.0019 0.5629; 0.9666 0.4870 0.5604; 0.4715 0.2483 0.5026; 0.5358 0.7435 0.4967; 0.0334 0.5118 0.4466; 0.9641 0.9973 0.4351; 0.4708 0.7598 0.3781; 0.5289 0.2401 0.3698; 0.0095 0.4809 0.3357; 0.0260 0.0258 0.3173"}}, "notes_on_the_results": {"doubts": ["The bare film that its change counts from is only metastable, 0.57 J/m² over one that has left the phase, in r²SCAN+rVV10."]}, "run_times": ["a crystal's r²SCAN+rVV10 relaxation in VASP, with steps from PET-MAD, 3 runs (12 atoms): 274 to 1,361 s each on 16 vCPUs (AMD EPYC).", "a search of the faces with the learned potential PET-MAD, 5 runs (48 to 51 atoms): 386 to 644 s each on 16 vCPUs (AMD EPYC, Intel Xeon).", "a film's r²SCAN+rVV10 relaxation in VASP, with steps from PET-MAD, 10 runs (48 to 51 atoms): 527 to 2,218 s each on 16 vCPUs (AMD EPYC, Intel Xeon).", "relaxations with the learned potential PET-MAD, 4 runs (48 to 51 atoms): 34 to 103 s each on 8 vCPUs (AMD EPYC, Intel Xeon).", "a film's single points in VASP, in r²SCAN+rVV10, r²SCAN, PBEsol and the LDA, with Bader's charges by critic2, 2 runs (48 to 51 atoms): 752 to 773 s each on 16 vCPUs (AMD EPYC).", "a film's one-shot HSE06 single point in VASP, after one in r²SCAN+rVV10, 2 runs (48 to 51 atoms): 752 to 984 s each on 16 vCPUs (AMD EPYC, Intel Xeon).", "a film's HSE06 single point in VASP, after one in r²SCAN+rVV10, 2 runs (48 to 51 atoms): 4,881 to 6,644 s each on 32 vCPUs (AMD EPYC).", "a crystal's single points in VASP, in r²SCAN+rVV10, r²SCAN, PBEsol and the LDA, with Bader's charges by critic2, 2 runs (12 atoms): 174 to 235 s each on 8 vCPUs (AMD EPYC).", "a crystal's one-shot HSE06 single point in VASP, after one in r²SCAN+rVV10, 4 runs (12 atoms): 171 to 229 s each on 8 vCPUs (AMD EPYC).", "a crystal's HSE06 single point in VASP, after one in r²SCAN+rVV10, 4 runs (12 atoms): 797 to 1,197 s each on 32 vCPUs (AMD EPYC).", "a crystal's single points in VASP, in r²SCAN+rVV10, r²SCAN, PBEsol and the LDA, with Bader's charges by critic2, 2 runs (12 atoms): 179 to 240 s each on 16 vCPUs (AMD EPYC).", "a molecule's r²SCAN+rVV10 relaxation in VASP, and its single points in the other functionals (3 atoms): 457 s on 16 vCPUs (AMD EPYC)."]}